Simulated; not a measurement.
{"formula": "VAlAsO", "space_group": "P4/nmm", "property": "electric field gradients and quadrupole couplings", "method": {"name": "r²SCAN", "program": "dft", "known_error": "In our tests on 74 crystals, none a known magnet or with a U, 83 quadrupole couplings lay typically 10% from the measured ones, but small ones can be far off, and in four salts with nearly degenerate d orbitals Fe's Mössbauer splittings were mostly 1.6 to 3 times too large."}, "notes": ["The gradients are for atoms at rest. Vzz is the tensor's principal value of largest size. A coupling is the size of eQVzz/h, for the isotope's tabulated quadrupole moment Q (Stone, IAEA, INDC(NDS)-0833, 2021).", "The gradients are those of the magnetic state, whose order, uneven filling of the orbitals or slight distortion can give a site a gradient or an asymmetry that the structure's symmetry forbids. Where it makes a site's atoms differ, the largest is given. An NQR line leaves out the hyperfine field of that order, which would split it.", "The remaining notes are on the crystal's structure and ground state.", "r²SCAN can give a metal moments that are too large, or that the real one lacks, and can choose the wrong order."], "caution": "Some of these results are doubtful; see the notes after them.", "structure": {"origin_choice": 2, "cell": {"a": 3.565, "c": 8.549}, "sites": [["V", "2a", 0.75, 0.25, 0], ["Al", "2c", 0.25, 0.25, 0.4089], ["As", "2c", 0.25, 0.25, 0.7952], ["O", "2b", 0.75, 0.25, 0.5]], "relaxed_in": "r²SCAN", "starting_structure": "a calculated one from the Open Quantum Materials Database"}, "values": {"sites": {"V": {"Vzz_1e21_V_per_m2": 1.47, "asymmetry": 0.0, "isotope": "51V", "quadrupole_coupling_size_MHz": 1.85, "highest_NQR_line_MHz": 0.396}, "Al": {"Vzz_1e21_V_per_m2": 2.91, "asymmetry": 0.0, "isotope": "27Al", "quadrupole_coupling_size_MHz": 10.3, "highest_NQR_line_MHz": 3.09}, "As": {"Vzz_1e21_V_per_m2": -7.19, "asymmetry": 0.0, "Vzz_axis": "along c", "isotope": "75As", "quadrupole_coupling_size_MHz": 54.1, "highest_NQR_line_MHz": 27.0}, "O": {"Vzz_1e21_V_per_m2": -1.15, "asymmetry": 0.0, "isotope": "17O", "quadrupole_coupling_size_MHz": 0.71, "highest_NQR_line_MHz": 0.213}}}, "ground_state": {"method": "r²SCAN", "program": "dft", "energy_above_hull_meV_per_atom": 578, "magnetic_order": "antiferromagnetic"}, "notes_on_the_results": {"notes": ["By Löwdin's projections, As's p orbital along the axis of Vzz holds 1.32 electrons, and the two across it 1.27 each on average. These counts move charge from anions to cations, so they compare only between sites with like neighbours, and to about 0.03 electron. In our tests an imbalance of under 0.2 electron followed the gradient poorly.", "At V, Al and O, a coarser mesh of k-points may change the gradient by up to a quarter, or by 0.04 × 10²¹ V/m² where it is small."]}, "run_times": {"this_property": ["r²SCAN single point with electric field gradients, 2 runs (8 atoms, spin-polarised): 44 s (1,620 k-points) and 67 s (3,584 k-points) on 16 vCPUs (AMD EPYC).", "r²SCAN single point (8 atoms, 784 k-points, spin-polarised): 95 s on 4 vCPUs (AMD EPYC).", "Together these used 36 vCPU-minutes."]}}